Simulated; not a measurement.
{"formula": "BiO(IO3)", "space_group": "Pca2_1", "property": "a U for most anions' p and metals' d shells, and the gap", "method": {"name": "ACBN0, starting from the crystal as relaxed in r²SCAN+rVV10", "program": "Octopus 16.4; Quantum ESPRESSO 7.5", "run_in": "PBEsol+U by ACBN0", "as_run": ["Octopus calculated a U, less its J, for each shell below, from its own orbitals and occupations by ACBN0, self-consistently in PBEsol, without spin or spin–orbit coupling and with no atom moved."], "by_quantity": ["band gap: PBEsol with ACBN0's U's"], "in_general": "ACBN0 gives most anions' p shells and most metals' filled or filling d shells a U, from their Hartree–Fock energy, self-consistently in PBEsol without spin–orbit coupling. Its orbitals aren't orthogonalised, which can change gaps by 1 eV. A magnet starts from its ground state's order, and its orbitals' states aren't searched. On 67 crystals, four magnetic, our tests missed measured gaps by 0.5 eV on average, and by up to 2.4. Octopus calculates the U's and the bands, and Quantum ESPRESSO checks the gap with the same U's. Our own scripts read the gaps from them."}, "notes": ["Octopus calculated a U, less its J, for each shell below, from its own orbitals and occupations by ACBN0, self-consistently in PBEsol, without spin or spin–orbit coupling and with no atom moved.", "The band edges were sought on the k-mesh, and at the ground state's own edges and nearest valleys."], "values": {"band_gap_by_ACBN0_in_eV": 3.13, "mean_U_of_the_most_electronegative_anion's_p_shell_by_ACBN0_in_eV": 7.0}, "structure": {"cell": {"a": 5.621, "b": 11.016, "c": 5.702}, "sites": [["Bi", "4a", 0.016, 0.1102, 0], ["I", "4a", 0.0021, 0.368, 0.4776], ["O", "4a", 0.1177, 0.2189, 0.3859], ["O", "4a", 0.1531, 0.7017, 0.227], ["O", "4a", 0.2398, 0.001, 0.7359], ["O", "4a", 0.2418, 0.4315, 0.1342]], "relaxed_in": "r²SCAN+rVV10", "starting_structure": "a measured one from the Crystallography Open Database"}, "notes_on_the_results": {"notes": ["Hubbard U: Bi 5d 15.53, I 5p 0.43, O1 2p 6.99, O2 2p 7.14, O3 2p 6.86 and O4 2p 7.07 eV. No other shell gets one. A state counts towards a U by its share on that shell, so the U is smaller, often by half, where the shell's band mixes with another.", "Band gap: those U's give 3.13 eV (Quantum ESPRESSO, which checks it, gives 3.11 eV). It is indirect, and the least direct one is 3.36 eV. In plain PBEsol, on the same structure, the gap is 2.31 eV."]}, "run_times": {"this_calculation": ["Octopus, PBEsol ACBN0 self-consistent DFT+U ground state with a second run without U (24 atoms, 32 k-points, 34×34×66 real-space grid): 64 min on 32 vCPUs (Intel Xeon)."]}}